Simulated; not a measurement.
{"material": "amorphous Si₅₅Al₄₅ oxide", "family": "silicate glasses and oxynitrides", "design": {"base": "Si", "second": "Al", "second_percent": 45, "third": null, "third_percent": 0, "fourth": null, "fourth_percent": 0, "nitrogen": 0}, "nominal_atomic_percent": {"Al": 16.22, "O": 63.96, "Si": 19.82}, "method": "One cell of this glass, which learned potentials quenched from the melt and DFT then relaxed. One cell's values scatter about the glass's. Springs kept the hot anions from pairing. So fast a quench leaves more disorder than a real glass has, and the composition may really crystallise or unmix. VASP then calculated the cells in r²SCAN+rVV10 at one k-point, without spin. A cell counts as relaxed if no force is over 0.15 eV/Å. A learned potential proposes how the ions follow a strain or a field, and directions in which it slides are pinned. That can leave one cell's modulus a fifth too high. The moduli are Voigt's averages, an upper bound. Neighbours are counted within 1.32 times the cation's usual distance to its three nearest anions, and their means are over the cations. The mean bond length averages each kind of bond's median. The formation energy is from the elements' crystals and molecules, whose runs had their own cutoff and k-meshes, with no correction. The electrons' responses are plain r²SCAN's. The spectrum is of independent electrons on a finer mesh, with the empty bands raised by HSE06's shift. Tauc's line is fitted where α is 30,000 to 200,000 per cm, and no gap is given where it ends well below the cells' lowest transitions. The index is at 633 nm, from ε∞ in a finite field, with that spectrum's dispersion.", "check_against_measurements": {"summary": "Against measurements on dense films and bulk glasses of oxides and oxynitrides, this method's mean error, and its root-mean-square error in a change, were: density 1% low and 5% (45 cases); Young's modulus 18% low and 21% (29 cases); index 1% high and 3% (34 cases); dielectric constant κ 3% low and 37% (76 cases); Tauc gap 13% low and 23% (31 cases, and 1 with no value). Over amorphous materials of all sorts, they were 1% high and 2% for 50 bond lengths, and 1% high and 13% for 53 coordination numbers. No formation energy or thermal conductivity was compared.", "properties": {"density": {"bar": "met", "least_change_taken_as_resolved": "12%"}, "Young's modulus": {"bar": "missed, with an error in a change of 21% (23% among films), against a bar of 11% and 64% for predicting no change", "least_change_taken_as_resolved": "26%"}, "refractive index": {"bar": "missed, with an error in a change of 4.1% among films, against a bar of 3.5% and 19% for predicting no change", "least_change_taken_as_resolved": "7%"}, "dielectric constant κ": {"bar": "missed, with an error in a change of 37% (45% among films), against a bar of 15% and 90% for predicting no change", "least_change_taken_as_resolved": "57%"}, "Tauc gap": {"bar": "missed, with an error in a change of 23%, against a bar of 9% and 39% for predicting no change", "least_change_taken_as_resolved": "26%"}, "mean bond length": {"bar": "missed, with an error in a change of 2.7% among films, against a bar of 2% and 22% for predicting no change", "least_change_taken_as_resolved": "4%"}, "mean coordination number": {"bar": "missed, with an error in a change of 13% (15% among films), against a bar of 10% and 69% for predicting no change", "least_change_taken_as_resolved": "17%"}}}, "atoms_in_the_cell": {"Al": 16, "O": 64, "Si": 20}, "density_g_per_cm3": 2.557, "youngs_modulus_gpa": 96.496, "mean_coordination": 4.167, "mean_bond_length_angstrom": 1.703, "formation_energy_ev_per_atom": -3.046, "bulk_modulus_gpa": 68.493, "shear_modulus_gpa": 38.135, "failures": [], "structure_from_the_learned_potential": {"cubic_cell_side_angstrom": 10.952, "positions_angstrom": {"Al": [[6.568, 5.154, 9.1], [3.428, 1.903, 3.612], [10.457, 2.13, 10.63], [2.182, 8.751, 5.494], [10.575, 4.465, 3.602], [6.678, 8.108, 2.748], [8.526, 5.198, 7.098], [5.006, 1.371, 6.089], [3.034, 9.587, 0.103], [10.117, 2.732, 5.64], [6.781, 3.857, 1.251], [1.411, 1.0, 1.528], [3.808, 6.346, 4.664], [6.235, 0.209, 3.297], [1.545, 8.719, 2.238], [9.123, 1.799, 2.545]], "O": [[4.027, 8.167, 5.139], [7.738, 4.693, 5.149], [7.613, 8.562, 1.42], [2.266, 6.018, 5.36], [5.006, 1.18, 3.971], [7.748, 2.25, 1.408], [5.186, 10.533, 6.021], [4.022, 6.292, 0.278], [2.943, 6.437, 8.747], [1.773, 1.024, 3.445], [5.59, 6.562, 9.199], [0.915, 4.649, 2.571], [1.489, 8.546, 3.92], [9.417, 3.617, 7.124], [1.653, 10.215, 1.231], [1.213, 1.628, 10.664], [7.515, 7.079, 4.012], [9.735, 2.86, 3.839], [0.8, 7.575, 1.184], [3.531, 2.557, 10.088], [9.83, 3.733, 10.759], [5.374, 7.111, 2.44], [10.529, 1.534, 1.487], [2.107, 3.854, 6.897], [8.761, 9.128, 4.946], [0.668, 5.934, 7.476], [6.075, 9.429, 3.832], [7.483, 4.951, 0.077], [3.136, 1.715, 1.664], [6.878, 4.707, 2.735], [6.332, 1.187, 10.176], [5.257, 3.125, 1.155], [3.293, 8.492, 1.631], [6.721, 4.97, 7.264], [6.038, 0.153, 1.6], [8.46, 5.361, 8.894], [9.846, 8.885, 10.857], [5.906, 2.865, 5.736], [3.15, 3.63, 3.633], [9.84, 1.637, 9.081], [3.196, 6.104, 2.859], [5.863, 3.621, 9.411], [5.155, 5.431, 5.162], [10.549, 0.058, 4.386], [9.859, 6.301, 10.901], [1.833, 8.227, 7.091], [7.441, 2.069, 8.065], [9.358, 5.565, 3.189], [3.88, 8.525, 9.994], [9.714, 9.602, 2.44], [8.397, 10.929, 0.483], [6.549, 8.239, 6.104], [1.961, 10.473, 5.676], [3.099, 10.94, 10.018], [0.721, 7.682, 9.471], [4.929, 1.554, 7.86], [8.15, 0.446, 3.479], [8.815, 6.796, 6.378], [3.321, 1.839, 5.641], [2.033, 1.541, 8.096], [0.102, 4.424, 5.317], [0.832, 1.877, 5.743], [9.333, 1.333, 6.394], [2.846, 4.191, 1.029]], "Si": [[10.825, 7.577, 10.842], [2.181, 2.277, 6.688], [9.281, 10.204, 3.883], [6.188, 4.4, 5.82], [2.509, 1.388, 9.63], [2.485, 4.582, 2.539], [1.306, 5.1, 6.247], [3.768, 2.909, 0.688], [4.143, 6.974, 9.72], [7.985, 7.808, 5.501], [9.007, 5.05, 10.422], [1.566, 7.124, 8.2], [7.872, 5.44, 3.698], [5.387, 9.123, 5.381], [8.993, 2.056, 7.79], [1.078, 0.481, 4.814], [3.996, 7.02, 1.679], [7.038, 0.878, 0.598], [6.027, 2.132, 8.857], [8.869, 9.462, 1.02]]}}, "structure_relaxed_by_dft": {"cubic_cell_side_angstrom": 10.943, "positions_angstrom": {"Al": [[6.57, 5.153, 9.089], [3.423, 1.902, 3.606], [10.444, 2.116, 10.626], [2.185, 8.735, 5.494], [10.569, 4.471, 3.603], [6.669, 8.104, 2.751], [8.528, 5.192, 7.084], [4.998, 1.375, 6.068], [3.023, 9.577, 0.115], [10.106, 2.731, 5.629], [6.779, 3.85, 1.252], [1.406, 0.998, 1.532], [3.815, 6.355, 4.638], [6.228, 0.213, 3.294], [1.544, 8.703, 2.25], [9.115, 1.799, 2.546]], "O": [[4.018, 8.169, 5.125], [7.743, 4.698, 5.144], [7.58, 8.539, 1.398], [2.286, 6.008, 5.355], [4.996, 1.182, 3.966], [7.742, 2.248, 1.408], [5.181, 10.533, 6.016], [4.057, 6.287, 0.292], [2.946, 6.404, 8.759], [1.772, 1.031, 3.441], [5.599, 6.568, 9.195], [0.91, 4.618, 2.557], [1.474, 8.514, 3.93], [9.417, 3.611, 7.112], [1.648, 10.202, 1.247], [1.208, 1.623, 10.657], [7.518, 7.089, 4.012], [9.72, 2.869, 3.833], [0.819, 7.561, 1.183], [3.526, 2.549, 10.073], [9.829, 3.723, 10.756], [5.348, 7.107, 2.504], [10.517, 1.523, 1.489], [2.116, 3.846, 6.89], [8.756, 9.137, 4.969], [0.679, 5.915, 7.474], [6.077, 9.428, 3.83], [7.469, 4.928, 0.058], [3.126, 1.72, 1.664], [6.895, 4.723, 2.72], [6.325, 1.199, 10.164], [5.254, 3.127, 1.149], [3.295, 8.49, 1.64], [6.722, 4.973, 7.255], [6.029, 0.149, 1.598], [8.462, 5.345, 8.879], [9.846, 8.875, 10.853], [5.899, 2.871, 5.722], [3.161, 3.63, 3.618], [9.829, 1.635, 9.075], [3.174, 6.098, 2.851], [5.832, 3.632, 9.381], [5.165, 5.446, 5.14], [10.534, 0.076, 4.357], [9.84, 6.297, 10.9], [1.857, 8.205, 7.094], [7.431, 2.09, 8.053], [9.372, 5.594, 3.199], [3.85, 8.51, 9.99], [9.672, 9.578, 2.445], [8.382, 10.913, 0.474], [6.534, 8.231, 6.1], [1.95, 10.454, 5.672], [3.096, 10.927, 10.024], [0.719, 7.656, 9.463], [4.916, 1.551, 7.844], [8.129, 0.452, 3.477], [8.817, 6.793, 6.377], [3.311, 1.83, 5.626], [2.02, 1.534, 8.089], [0.111, 4.421, 5.311], [0.823, 1.875, 5.74], [9.315, 1.328, 6.377], [2.845, 4.196, 1.011]], "Si": [[10.821, 7.563, 10.838], [2.177, 2.268, 6.681], [9.262, 10.2, 3.886], [6.185, 4.409, 5.811], [2.501, 1.38, 9.622], [2.48, 4.574, 2.526], [1.32, 5.093, 6.237], [3.763, 2.906, 0.683], [4.149, 6.964, 9.719], [7.98, 7.81, 5.508], [9.004, 5.04, 10.409], [1.576, 7.102, 8.203], [7.881, 5.455, 3.696], [5.379, 9.12, 5.375], [8.984, 2.052, 7.78], [1.073, 0.48, 4.81], [3.995, 7.016, 1.692], [7.027, 0.879, 0.595], [6.013, 2.139, 8.841], [8.845, 9.442, 1.011]]}}, "run_times": ["melt and quench on the learned potential PET-MAD-S 1.6 (with VASP's single points, to correct its pressure), 4 runs (100 atoms): 6,593 to 6,959 s each on 4 vCPUs (AMD EPYC).", "r²SCAN+rVV10 relaxation in VASP, 6 runs (97 to 100 atoms): 195 to 468 s each on 16 vCPUs (AMD EPYC, Intel Xeon).", "r²SCAN response to a field in VASP, 4 runs (97 to 100 atoms): 554 to 1,346 s each on 16 vCPUs (AMD EPYC, Intel Xeon).", "r²SCAN response to a field in VASP (again, by damped steps, as the Born charges had missed their sum rule), 4 runs (97 to 100 atoms): 1,381 to 2,627 s each on 16 vCPUs (AMD EPYC).", "r²SCAN+rVV10 force constants in VASP, 4 runs (97 to 100 atoms): 452 to 737 s each on 16 vCPUs (AMD EPYC).", "r²SCAN+rVV10 elastic constants in VASP, 6 runs (97 to 100 atoms): 549 to 1,027 s each on 16 vCPUs (AMD EPYC, Intel Xeon).", "HSE06 levels in VASP, 4 runs (97 to 100 atoms): 92 to 136 s each on 16 vCPUs (AMD EPYC, Intel Xeon).", "r²SCAN optical spectrum in VASP, 4 runs (97 to 100 atoms): 300 to 641 s each on 16 vCPUs (Intel Xeon).", "melt and quench on the learned potential PET-MAD-S 1.6, 2 runs (97 atoms): 6,291 to 6,544 s each on 4 vCPUs (AMD EPYC)."]}